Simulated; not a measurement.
{"series": "A molecule breaks one of a surface atom's bonds (the proton's relay: none; the surface: Si₀.₅Ge₀.₅(100)-(2×1), with one Cl on each dimer atom; the site: 2; the bond: to *Si (a back bond); the atom's end groups: Cl₂; the atom's bonds to the solid: 2; the earlier steps: 1 × Cl₂)", "what_changes": "the etchant", "about": "These values are gathered from the members' own records, and the series may have further members that aren't given here. A pair of members is compared in the methods that have both. The methods disagree on it if two put it in opposite orders, each by more than any stated margin, and it's otherwise too close to tell if one is within that margin. Signs are counted likewise. A percentage is null where the mean size is within the margin. Agreement between methods doesn't show that they're right.", "quantities": [{"quantity": "the barrier from the lowest earlier minimum on the surface to the saddle, in eV", "methods_and_checks": ["Plane-wave PAW DFT on slabs in the DFT code, with no zero-point terms. A learned potential proposed the structures, r²SCAN+rVV10 converged them, and any other method is a single point on those. Where 17 saddles from the same search were set against experiments, mostly for small molecules on silicon and metals, r²SCAN+rVV10's energy from the gas was off by 0.38 eV on average (70% of their mean size), and too low in 16. Against seven measured activation energies of eliminations from silanes, halodisilanes and germanes in the gas, r²SCAN+rVV10 with zero-point terms was off by 0.18 eV on average (8%), and missed our mark on the changes between like reactions (0.28 eV off, or about 100% of their mean size). On those molecules ωB97M-V (7%) and CCSD(T) (5%) met our marks. The highest step of one atom's removal didn't predict the measured activation energies of eight whole etches of Si and SiO₂, and missed our mark. Three of those, all by halogens or their atoms, had a stage for which no path to a stable product was found, and the other five were off by 0.8 eV on average (about 80%). RPBE has no dispersion term, so can put a state that dispersion binds, as it does a large adsorbed molecule, far too high. The methods' agreement is therefore also counted without it. A value “on a cluster” is a hybrid's on the slab, corrected to the named method on a cluster that is cut from it, and so isn't independent of that hybrid's."], "members": [{"member": "Cl₂", "note": "Its own record lists a doubt. Its layer is crowded, and the value includes that strain or its relief.", "r²SCAN+rVV10": 0.57, "CCSD(T) on a cluster": 0.93, "HSE06-D3(BJ)": 0.73, "rev-vdW-DF2": 0.51, "RPBE": 1.07, "ωB97M-V on a cluster": 0.98}, {"member": "HCl", "note": "Its own record lists a doubt. Its layer is crowded, and the value includes that strain or its relief.", "r²SCAN+rVV10": 1.46, "CCSD(T) on a cluster": 1.8, "HSE06-D3(BJ)": 1.52, "rev-vdW-DF2": 1.29, "RPBE": 1.51, "ωB97M-V on a cluster": 1.63}], "agreement": {"margin": 0.03, "all methods but CCSD(T) on a cluster and RPBE and ωB97M-V on a cluster": {"on_each_member's_sign": {"agree": 2, "disagree": 0}, "on_each_pair's_order": {"agree": 1, "disagree": 0}}, "all methods": {"on_each_member's_sign": {"agree": 2, "disagree": 0}, "on_each_pair's_order": {"agree": 1, "disagree": 0}}, "HSE06-D3(BJ) against r²SCAN+rVV10": {"on_each_member's_sign": {"agree": 2, "disagree": 0}, "on_each_pair's_order": {"agree": 1, "disagree": 0}, "mean_difference": 0.11, "mean_absolute_difference_as_percent_of_the_mean_size": 10.8, "mean_absolute_difference_in_changes_between_members_as_percent_of_their_mean_size": 11.2}, "rev-vdW-DF2 against r²SCAN+rVV10": {"on_each_member's_sign": {"agree": 2, "disagree": 0}, "on_each_pair's_order": {"agree": 1, "disagree": 0}, "mean_difference": -0.115, "mean_absolute_difference_as_percent_of_the_mean_size": 11.3, "mean_absolute_difference_in_changes_between_members_as_percent_of_their_mean_size": 12.4}, "CCSD(T) on a cluster against r²SCAN+rVV10": {"on_each_member's_sign": {"agree": 2, "disagree": 0}, "on_each_pair's_order": {"agree": 1, "disagree": 0}, "mean_difference": 0.35, "mean_absolute_difference_as_percent_of_the_mean_size": 34.5, "mean_absolute_difference_in_changes_between_members_as_percent_of_their_mean_size": 2.2}, "RPBE against r²SCAN+rVV10": {"on_each_member's_sign": {"agree": 2, "disagree": 0}, "on_each_pair's_order": {"agree": 1, "disagree": 0}, "mean_difference": 0.275, "mean_absolute_difference_as_percent_of_the_mean_size": 27.1, "mean_absolute_difference_in_changes_between_members_as_percent_of_their_mean_size": 50.6}, "ωB97M-V on a cluster against r²SCAN+rVV10": {"on_each_member's_sign": {"agree": 2, "disagree": 0}, "on_each_pair's_order": {"agree": 1, "disagree": 0}, "mean_difference": 0.29, "mean_absolute_difference_as_percent_of_the_mean_size": 28.6, "mean_absolute_difference_in_changes_between_members_as_percent_of_their_mean_size": 27.0}}}, {"quantity": "the largest rise on the whole way from the reactants to the products, any desorption included, in eV", "methods_and_checks": ["Plane-wave PAW DFT on slabs in the DFT code, with no zero-point terms. A learned potential proposed the structures, r²SCAN+rVV10 converged them, and any other method is a single point on those. Where 17 saddles from the same search were set against experiments, mostly for small molecules on silicon and metals, r²SCAN+rVV10's energy from the gas was off by 0.38 eV on average (70% of their mean size), and too low in 16. Against seven measured activation energies of eliminations from silanes, halodisilanes and germanes in the gas, r²SCAN+rVV10 with zero-point terms was off by 0.18 eV on average (8%), and missed our mark on the changes between like reactions (0.28 eV off, or about 100% of their mean size). On those molecules ωB97M-V (7%) and CCSD(T) (5%) met our marks. The highest step of one atom's removal didn't predict the measured activation energies of eight whole etches of Si and SiO₂, and missed our mark. Three of those, all by halogens or their atoms, had a stage for which no path to a stable product was found, and the other five were off by 0.8 eV on average (about 80%). RPBE has no dispersion term, so can put a state that dispersion binds, as it does a large adsorbed molecule, far too high. The methods' agreement is therefore also counted without it. A value “on a cluster” is a hybrid's on the slab, corrected to the named method on a cluster that is cut from it, and so isn't independent of that hybrid's."], "members": [{"member": "Cl₂", "note": "Its own record lists a doubt. Its layer is crowded, and the value includes that strain or its relief.", "r²SCAN+rVV10": 0.57, "CCSD(T) on a cluster": 0.93, "HSE06-D3(BJ)": 0.73, "rev-vdW-DF2": 0.51, "RPBE": 1.24, "ωB97M-V on a cluster": 0.98}, {"member": "HCl", "note": "Its own record lists a doubt. Its layer is crowded, and the value includes that strain or its relief.", "r²SCAN+rVV10": 1.46, "CCSD(T) on a cluster": 1.8, "HSE06-D3(BJ)": 1.52, "rev-vdW-DF2": 1.29, "RPBE": 1.58, "ωB97M-V on a cluster": 1.63}], "agreement": {"margin": 0.03, "all methods but CCSD(T) on a cluster and RPBE and ωB97M-V on a cluster": {"on_each_member's_sign": {"agree": 2, "disagree": 0}, "on_each_pair's_order": {"agree": 1, "disagree": 0}}, "all methods": {"on_each_member's_sign": {"agree": 2, "disagree": 0}, "on_each_pair's_order": {"agree": 1, "disagree": 0}}, "HSE06-D3(BJ) against r²SCAN+rVV10": {"on_each_member's_sign": {"agree": 2, "disagree": 0}, "on_each_pair's_order": {"agree": 1, "disagree": 0}, "mean_difference": 0.11, "mean_absolute_difference_as_percent_of_the_mean_size": 10.8, "mean_absolute_difference_in_changes_between_members_as_percent_of_their_mean_size": 11.2}, "rev-vdW-DF2 against r²SCAN+rVV10": {"on_each_member's_sign": {"agree": 2, "disagree": 0}, "on_each_pair's_order": {"agree": 1, "disagree": 0}, "mean_difference": -0.115, "mean_absolute_difference_as_percent_of_the_mean_size": 11.3, "mean_absolute_difference_in_changes_between_members_as_percent_of_their_mean_size": 12.4}, "CCSD(T) on a cluster against r²SCAN+rVV10": {"on_each_member's_sign": {"agree": 2, "disagree": 0}, "on_each_pair's_order": {"agree": 1, "disagree": 0}, "mean_difference": 0.35, "mean_absolute_difference_as_percent_of_the_mean_size": 34.5, "mean_absolute_difference_in_changes_between_members_as_percent_of_their_mean_size": 2.2}, "RPBE against r²SCAN+rVV10": {"on_each_member's_sign": {"agree": 2, "disagree": 0}, "on_each_pair's_order": {"agree": 1, "disagree": 0}, "mean_difference": 0.395, "mean_absolute_difference_as_percent_of_the_mean_size": 38.9, "mean_absolute_difference_in_changes_between_members_as_percent_of_their_mean_size": 61.8}, "ωB97M-V on a cluster against r²SCAN+rVV10": {"on_each_member's_sign": {"agree": 2, "disagree": 0}, "on_each_pair's_order": {"agree": 1, "disagree": 0}, "mean_difference": 0.29, "mean_absolute_difference_as_percent_of_the_mean_size": 28.6, "mean_absolute_difference_in_changes_between_members_as_percent_of_their_mean_size": 27.0}}}, {"quantity": "the saddle's energy from the gas, in eV", "methods_and_checks": ["Plane-wave PAW DFT on slabs in the DFT code, with no zero-point terms. A learned potential proposed the structures, r²SCAN+rVV10 converged them, and any other method is a single point on those. Where 17 saddles from the same search were set against experiments, mostly for small molecules on silicon and metals, r²SCAN+rVV10's energy from the gas was off by 0.38 eV on average (70% of their mean size), and too low in 16. Against seven measured activation energies of eliminations from silanes, halodisilanes and germanes in the gas, r²SCAN+rVV10 with zero-point terms was off by 0.18 eV on average (8%), and missed our mark on the changes between like reactions (0.28 eV off, or about 100% of their mean size). On those molecules ωB97M-V (7%) and CCSD(T) (5%) met our marks. The highest step of one atom's removal didn't predict the measured activation energies of eight whole etches of Si and SiO₂, and missed our mark. Three of those, all by halogens or their atoms, had a stage for which no path to a stable product was found, and the other five were off by 0.8 eV on average (about 80%). RPBE has no dispersion term, so can put a state that dispersion binds, as it does a large adsorbed molecule, far too high. The methods' agreement is therefore also counted without it. A value “on a cluster” is a hybrid's on the slab, corrected to the named method on a cluster that is cut from it, and so isn't independent of that hybrid's."], "members": [{"member": "Cl₂", "note": "Its own record lists a doubt. Its layer is crowded, and the value includes that strain or its relief.", "r²SCAN+rVV10": 0.36, "CCSD(T) on a cluster": 0.72, "HSE06-D3(BJ)": 0.51, "rev-vdW-DF2": 0.32, "RPBE": 1.24, "ωB97M-V on a cluster": 0.75}, {"member": "HCl", "note": "Its own record lists a doubt. Its layer is crowded, and the value includes that strain or its relief.", "r²SCAN+rVV10": 1.27, "CCSD(T) on a cluster": 1.62, "HSE06-D3(BJ)": 1.33, "rev-vdW-DF2": 1.12, "RPBE": 1.58, "ωB97M-V on a cluster": 1.46}], "agreement": {"margin": 0.03, "all methods but CCSD(T) on a cluster and RPBE and ωB97M-V on a cluster": {"on_each_member's_sign": {"agree": 2, "disagree": 0}, "on_each_pair's_order": {"agree": 1, "disagree": 0}}, "all methods": {"on_each_member's_sign": {"agree": 2, "disagree": 0}, "on_each_pair's_order": {"agree": 1, "disagree": 0}}, "HSE06-D3(BJ) against r²SCAN+rVV10": {"on_each_member's_sign": {"agree": 2, "disagree": 0}, "on_each_pair's_order": {"agree": 1, "disagree": 0}, "mean_difference": 0.105, "mean_absolute_difference_as_percent_of_the_mean_size": 12.9, "mean_absolute_difference_in_changes_between_members_as_percent_of_their_mean_size": 9.9}, "rev-vdW-DF2 against r²SCAN+rVV10": {"on_each_member's_sign": {"agree": 2, "disagree": 0}, "on_each_pair's_order": {"agree": 1, "disagree": 0}, "mean_difference": -0.095, "mean_absolute_difference_as_percent_of_the_mean_size": 11.7, "mean_absolute_difference_in_changes_between_members_as_percent_of_their_mean_size": 12.1}, "CCSD(T) on a cluster against r²SCAN+rVV10": {"on_each_member's_sign": {"agree": 2, "disagree": 0}, "on_each_pair's_order": {"agree": 1, "disagree": 0}, "mean_difference": 0.355, "mean_absolute_difference_as_percent_of_the_mean_size": 43.6, "mean_absolute_difference_in_changes_between_members_as_percent_of_their_mean_size": 1.1}, "RPBE against r²SCAN+rVV10": {"on_each_member's_sign": {"agree": 2, "disagree": 0}, "on_each_pair's_order": {"agree": 1, "disagree": 0}, "mean_difference": 0.595, "mean_absolute_difference_as_percent_of_the_mean_size": 73.0, "mean_absolute_difference_in_changes_between_members_as_percent_of_their_mean_size": 62.6}, "ωB97M-V on a cluster against r²SCAN+rVV10": {"on_each_member's_sign": {"agree": 2, "disagree": 0}, "on_each_pair's_order": {"agree": 1, "disagree": 0}, "mean_difference": 0.29, "mean_absolute_difference_as_percent_of_the_mean_size": 35.6, "mean_absolute_difference_in_changes_between_members_as_percent_of_their_mean_size": 22.0}}}, {"quantity": "the adsorption energy, in eV", "methods_and_checks": ["Plane-wave PAW DFT on slabs in the DFT code, with no zero-point terms. A learned potential proposed the structures, r²SCAN+rVV10 converged them, and any other method is a single point on those. Where 17 saddles from the same search were set against experiments, mostly for small molecules on silicon and metals, r²SCAN+rVV10's energy from the gas was off by 0.38 eV on average (70% of their mean size), and too low in 16. Against seven measured activation energies of eliminations from silanes, halodisilanes and germanes in the gas, r²SCAN+rVV10 with zero-point terms was off by 0.18 eV on average (8%), and missed our mark on the changes between like reactions (0.28 eV off, or about 100% of their mean size). On those molecules ωB97M-V (7%) and CCSD(T) (5%) met our marks. The highest step of one atom's removal didn't predict the measured activation energies of eight whole etches of Si and SiO₂, and missed our mark. Three of those, all by halogens or their atoms, had a stage for which no path to a stable product was found, and the other five were off by 0.8 eV on average (about 80%). RPBE has no dispersion term, so can put a state that dispersion binds, as it does a large adsorbed molecule, far too high. The methods' agreement is therefore also counted without it. A value “on a cluster” is a hybrid's on the slab, corrected to the named method on a cluster that is cut from it, and so isn't independent of that hybrid's."], "members": [{"member": "Cl₂", "note": "Its own record lists a doubt. Its layer is crowded, and the value includes that strain or its relief.", "r²SCAN+rVV10": -0.21, "CCSD(T) on a cluster": -0.21, "HSE06-D3(BJ)": -0.22, "rev-vdW-DF2": -0.19, "RPBE": 0.17, "ωB97M-V on a cluster": -0.22}, {"member": "HCl", "note": "Its own record lists a doubt. Its layer is crowded, and the value includes that strain or its relief.", "r²SCAN+rVV10": -0.19, "CCSD(T) on a cluster": -0.18, "HSE06-D3(BJ)": -0.2, "rev-vdW-DF2": -0.17, "RPBE": 0.07, "ωB97M-V on a cluster": -0.18}], "agreement": {"margin": 0.03, "all methods but CCSD(T) on a cluster and RPBE and ωB97M-V on a cluster": {"on_each_member's_sign": {"agree": 2, "disagree": 0}, "on_each_pair's_order": {"agree": 0, "disagree": 0, "too_close_to_tell": 1}}, "all methods": {"on_each_member's_sign": {"agree": 0, "disagree": 2}, "on_each_pair's_order": {"agree": 0, "disagree": 1}}, "HSE06-D3(BJ) against r²SCAN+rVV10": {"on_each_member's_sign": {"agree": 2, "disagree": 0}, "on_each_pair's_order": {"agree": 0, "disagree": 0, "too_close_to_tell": 1}, "mean_difference": -0.01, "mean_absolute_difference_as_percent_of_the_mean_size": 5.0, "mean_absolute_difference_in_changes_between_members_as_percent_of_their_mean_size": null}, "rev-vdW-DF2 against r²SCAN+rVV10": {"on_each_member's_sign": {"agree": 2, "disagree": 0}, "on_each_pair's_order": {"agree": 0, "disagree": 0, "too_close_to_tell": 1}, "mean_difference": 0.02, "mean_absolute_difference_as_percent_of_the_mean_size": 10.0, "mean_absolute_difference_in_changes_between_members_as_percent_of_their_mean_size": null}, "CCSD(T) on a cluster against r²SCAN+rVV10": {"on_each_member's_sign": {"agree": 2, "disagree": 0}, "on_each_pair's_order": {"agree": 0, "disagree": 0, "too_close_to_tell": 1}, "mean_difference": 0.005, "mean_absolute_difference_as_percent_of_the_mean_size": 2.5, "mean_absolute_difference_in_changes_between_members_as_percent_of_their_mean_size": null}, "RPBE against r²SCAN+rVV10": {"on_each_member's_sign": {"agree": 0, "disagree": 2}, "on_each_pair's_order": {"agree": 0, "disagree": 0, "too_close_to_tell": 1}, "mean_difference": 0.32, "mean_absolute_difference_as_percent_of_the_mean_size": 160.0, "mean_absolute_difference_in_changes_between_members_as_percent_of_their_mean_size": null}, "ωB97M-V on a cluster against r²SCAN+rVV10": {"on_each_member's_sign": {"agree": 2, "disagree": 0}, "on_each_pair's_order": {"agree": 0, "disagree": 0, "too_close_to_tell": 1}, "mean_difference": 0.0, "mean_absolute_difference_as_percent_of_the_mean_size": 5.0, "mean_absolute_difference_in_changes_between_members_as_percent_of_their_mean_size": null}}}, {"quantity": "the reaction energy, in eV", "methods_and_checks": ["Plane-wave PAW DFT on slabs in the DFT code, with no zero-point terms. A learned potential proposed the structures, r²SCAN+rVV10 converged them, and any other method is a single point on those. Where 17 saddles from the same search were set against experiments, mostly for small molecules on silicon and metals, r²SCAN+rVV10's energy from the gas was off by 0.38 eV on average (70% of their mean size), and too low in 16. Against seven measured activation energies of eliminations from silanes, halodisilanes and germanes in the gas, r²SCAN+rVV10 with zero-point terms was off by 0.18 eV on average (8%), and missed our mark on the changes between like reactions (0.28 eV off, or about 100% of their mean size). On those molecules ωB97M-V (7%) and CCSD(T) (5%) met our marks. The highest step of one atom's removal didn't predict the measured activation energies of eight whole etches of Si and SiO₂, and missed our mark. Three of those, all by halogens or their atoms, had a stage for which no path to a stable product was found, and the other five were off by 0.8 eV on average (about 80%). RPBE has no dispersion term, so can put a state that dispersion binds, as it does a large adsorbed molecule, far too high. The methods' agreement is therefore also counted without it. A value “on a cluster” is a hybrid's on the slab, corrected to the named method on a cluster that is cut from it, and so isn't independent of that hybrid's."], "members": [{"member": "Cl₂", "note": "Its own record lists a doubt. Its layer is crowded, and the value includes that strain or its relief.", "r²SCAN+rVV10": -2.51, "CCSD(T) on a cluster": -2.38, "HSE06-D3(BJ)": -2.38, "rev-vdW-DF2": -2.23, "RPBE": -1.31, "ωB97M-V on a cluster": -2.51}, {"member": "HCl", "note": "Its own record lists a doubt. Its layer is crowded, and the value includes that strain or its relief.", "r²SCAN+rVV10": -0.85, "CCSD(T) on a cluster": -0.79, "HSE06-D3(BJ)": -0.77, "rev-vdW-DF2": -0.68, "RPBE": -0.12, "ωB97M-V on a cluster": -0.88}], "agreement": {"margin": 0.03, "all methods but CCSD(T) on a cluster and RPBE and ωB97M-V on a cluster": {"on_each_member's_sign": {"agree": 2, "disagree": 0}, "on_each_pair's_order": {"agree": 1, "disagree": 0}}, "all methods": {"on_each_member's_sign": {"agree": 2, "disagree": 0}, "on_each_pair's_order": {"agree": 1, "disagree": 0}}, "HSE06-D3(BJ) against r²SCAN+rVV10": {"on_each_member's_sign": {"agree": 2, "disagree": 0}, "on_each_pair's_order": {"agree": 1, "disagree": 0}, "mean_difference": 0.105, "mean_absolute_difference_as_percent_of_the_mean_size": 6.2, "mean_absolute_difference_in_changes_between_members_as_percent_of_their_mean_size": 3.0}, "rev-vdW-DF2 against r²SCAN+rVV10": {"on_each_member's_sign": {"agree": 2, "disagree": 0}, "on_each_pair's_order": {"agree": 1, "disagree": 0}, "mean_difference": 0.225, "mean_absolute_difference_as_percent_of_the_mean_size": 13.4, "mean_absolute_difference_in_changes_between_members_as_percent_of_their_mean_size": 6.6}, "CCSD(T) on a cluster against r²SCAN+rVV10": {"on_each_member's_sign": {"agree": 2, "disagree": 0}, "on_each_pair's_order": {"agree": 1, "disagree": 0}, "mean_difference": 0.095, "mean_absolute_difference_as_percent_of_the_mean_size": 5.7, "mean_absolute_difference_in_changes_between_members_as_percent_of_their_mean_size": 4.2}, "RPBE against r²SCAN+rVV10": {"on_each_member's_sign": {"agree": 2, "disagree": 0}, "on_each_pair's_order": {"agree": 1, "disagree": 0}, "mean_difference": 0.965, "mean_absolute_difference_as_percent_of_the_mean_size": 57.4, "mean_absolute_difference_in_changes_between_members_as_percent_of_their_mean_size": 28.3}, "ωB97M-V on a cluster against r²SCAN+rVV10": {"on_each_member's_sign": {"agree": 2, "disagree": 0}, "on_each_pair's_order": {"agree": 1, "disagree": 0}, "mean_difference": -0.015, "mean_absolute_difference_as_percent_of_the_mean_size": 0.9, "mean_absolute_difference_in_changes_between_members_as_percent_of_their_mean_size": 1.8}}}]}